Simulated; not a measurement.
{"formula": "KIrTeO6", "space_group": "Imma", "property": "electric field gradients and quadrupole couplings", "method": {"name": "r²SCAN", "program": "dft", "known_error": "These runs use the DFT code's usual PAW data, as the ground state did."}, "notes": ["The gradients are for atoms at rest. Vzz is the tensor's principal value of largest size. A coupling is the size of eQVzz/h, for the isotope's tabulated quadrupole moment Q (Stone, IAEA, INDC(NDS)-0833, 2021). A site's number counts its element's sites in the structure's order.", "Spin–orbit coupling is left out, which can move the gradients at and beside Ir and Te. In our tests it moved some heavy elements' by next to nothing, and Bi's in Bi₂Se₃ by over half.", "The gradients are those of the magnetic state, whose order, uneven filling of the orbitals or slight distortion can give a site a gradient or an asymmetry that the structure's symmetry forbids. Where it makes a site's atoms differ, the largest is given. An NQR line leaves out the hyperfine field of that order, which would split it.", "The gradient at Ir depends on how its open d shell is filled, which spin–orbit coupling, left out here, can change. In our tests on four salts of Fe with nearly degenerate d orbitals, the splittings were mostly 1.6 to 3 times too large.", "The remaining notes are on the crystal's structure and ground state.", "The magnetic orders were compared without spin–orbit coupling, which is strong on Ir, and can change which is lowest.", "r²SCAN can choose the wrong magnetic order, or give one to a crystal that really has none."], "caution": "The crystal's structure or ground state is in some doubt; see the notes after the results.", "structure": {"cell": {"a": 7.024, "b": 7.219, "c": 10.05}, "sites": [["K", "4e", 0, 0.25, 0.6255], ["Ir", "4c", 0.25, 0.25, 0.25], ["Te", "4a", 0, 0, 0], ["O", "4e", 0, 0.25, 0.3217], ["O", "4e", 0, 0.25, 0.9291], ["O", "16j", 0.2009, 0.0462, 0.1249]], "relaxed_in": "r²SCAN", "starting_structure": "a calculated one from the Alexandria database"}, "values": {"sites": {"K": {"Vzz_1e21_V_per_m2": 0.38, "asymmetry": 0.0, "isotope": "39K", "quadrupole_coupling_size_MHz": 0.547, "highest_NQR_line_MHz": 0.273}, "Ir": {"Vzz_1e21_V_per_m2": -30.5, "asymmetry": 0.24, "Vzz_axis": "at 48° to its shortest bond (to O)", "isotope": "191Ir", "quadrupole_coupling_size_MHz": 601, "highest_NQR_line_MHz": 303}, "Te": {"Vzz_1e21_V_per_m2": 11.9, "asymmetry": 0.43}, "O1": {"Vzz_1e21_V_per_m2": 7.25, "asymmetry": 0.77, "isotope": "17O", "quadrupole_coupling_size_MHz": 4.49, "highest_NQR_line_MHz": 1.23}, "O2": {"Vzz_1e21_V_per_m2": 13.9, "asymmetry": 0.52, "isotope": "17O", "quadrupole_coupling_size_MHz": 8.59, "highest_NQR_line_MHz": 2.46}, "O3": {"Vzz_1e21_V_per_m2": 12.6, "asymmetry": 0.51, "isotope": "17O", "quadrupole_coupling_size_MHz": 7.77, "highest_NQR_line_MHz": 2.23}}}, "ground_state": {"method": "r²SCAN", "program": "dft", "energy_above_hull_meV_per_atom": 6, "magnetic_order": "antiferromagnetic"}, "notes_on_the_results": {"notes": ["By Löwdin's projections in the DFT code, Ir's d orbitals hold 6.71 electrons, and dxy + dx²−y² − (dxz + dyz)/2 − dz² is −0.42, with z along the axis of Vzz. These counts move charge from anions to cations, so they compare only between sites with like neighbours, and to about 0.03 electron. A positive imbalance makes Vzz more positive, but uneven p orbitals, which aren't counted, often outweigh it.", "The gradient at Ir is less sure than the known error says.", "The remaining notes are on the crystal's structure and ground state.", "Without a U, the gap in r²SCAN of a compound with moments on an open d shell can be several times too narrow.", "By the formula's charges, its Ir has four 5d electrons, and in an octahedron spin–orbit coupling usually leaves such an ion with no moment (J = 0). So the real crystal may well have no moments on Ir, and no order of them. In our tests K₂OsBr₆ and Ba₂YIrO₆ kept their moments even with the coupling, though both are really non-magnetic (Warzanowski et al., doi:10.1103/PhysRevB.108.125120, 2023; and Hammerath et al., arXiv:1707.06027, 2017).", "We don't give the band gap with spin–orbit coupling, which is in doubt."]}, "run_times": {"this_property": ["r²SCAN single point with electric field gradients (36 atoms, 72 k-points, spin-polarised): 73 s on 4 vCPUs (Intel Xeon).", "r²SCAN single point (36 atoms, 72 k-points, spin-polarised): 97 s on 16 vCPUs (Intel Xeon).", "Together these used 31 vCPU-minutes."]}}